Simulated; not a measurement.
{"formula": "C36H30Br2MnO2P2", "space_group": "P1", "property": "orbital make-up of the electronic states", "method": {"name": "r²SCAN+rVV10, with Löwdin's projections of the states", "program": "our DFT code", "known_error": "In our tests on 61 crystals, our DFT code and VASP agreed within 0.05 eV on a centre and 1 point on a share nine times in ten, but another choice of orbitals often changes a share by 10 to 60% of itself, and typically moves a centre by 0.1 eV, or by 0.3 for an early metal's d and 0.7 for a metal's p."}, "notes": ["Our DFT code projects the states on free atoms' orbitals, made orthogonal by Löwdin's method, and our own script averages over energy, so counts and shares are approximate.", "A shell's centre is the mean energy of the middle 80% of its filled states, over all its element's atoms, and its marks are the means around their 10% and 90% points. Its count includes its share of the bonds, so a formally empty shell has one too.", "Energies are from the valence-band top, and states are counted down to −12 eV. A shell may have gaps between its marks, so its centre is a mean and needn't be a level. Weight in a distant band can pull a mark far out, and the centre too.", "The shares of the highest filled and the lowest empty state are means over any states that are degenerate with them. Those within 0.3 eV can differ, since a flatter band nearby can outweigh that state.", "The rest of the states lies in shells that aren't named, such as most elements' outer s, or in no orbital, as between the atoms. Most metals' empty p shells aren't projected on, so their neighbours' counts and shares take in part of that weight.", "These states are calculated without spin–orbit coupling, which would split Br 4p.", "The remaining notes are on the crystal's structure and ground state.", "Without a U, the gap in r²SCAN+rVV10 of a compound with moments on an open d shell can be several times too narrow.", "r²SCAN+rVV10 can choose the wrong magnetic order, or give one to a crystal that really has none."], "caution": "Some of these results are doubtful; see the notes after them.", "values": {"filled_shells": {"Mn 3d": {"electrons_per_atom": 5.2, "centre_eV": -1.43, "lower_mark_eV": -3.6, "upper_mark_eV": -0.1}, "H 1s": {"electrons_per_atom": 0.7, "centre_eV": -6.13, "lower_mark_eV": -10.1, "upper_mark_eV": -3.5}, "C 2p": {"electrons_per_atom": 2.9, "centre_eV": -4.97, "lower_mark_eV": -9.7, "upper_mark_eV": -1.6}, "P 3p": {"electrons_per_atom": 1.8, "centre_eV": -6.29, "lower_mark_eV": -9.9, "upper_mark_eV": -3.3}, "O 2p": {"electrons_per_atom": 5.0, "centre_eV": -4.17, "lower_mark_eV": -7.2, "upper_mark_eV": -2.0}, "Br 4p": {"electrons_per_atom": 5.7, "centre_eV": -1.47, "lower_mark_eV": -2.7, "upper_mark_eV": -0.4}}, "shares_within_0.3_eV_of_the_valence_band_top_percent": {"Mn 3d": 51, "Br 4p": 38, "O 2p": 6, "C 2p": 2, "the rest": 3}, "shares_within_0.3_eV_of_the_conduction_band_bottom_percent": {"C 2p": 83, "P 3p": 5, "O 2p": 1, "Mn 3d": 1, "H 1s": 1, "the rest": 10}, "shares_of_the_highest_filled_state_percent": {"Mn 3d": 46, "Br 4p": 45, "O 2p": 4, "C 2p": 2, "the rest": 2}, "shares_of_the_lowest_empty_state_percent": {"C 2p": 80, "P 3p": 6, "Mn 3d": 1, "O 2p": 1, "H 1s": 1, "the rest": 10}, "other_spins_edge_below_the_valence_band_top_eV": 0.97, "other_spins_edge_above_the_conduction_band_bottom_eV": 0.02, "top_and_bottom_have_opposite_spins": true}, "structure": {"cell": {"a": 9.841, "b": 9.89, "c": 10.503, "alpha": 65.22, "beta": 62.78, "gamma": 88.62}, "sites": [["Mn", "1a", 0.0014, 0.0016, 0.0027], ["H", "1a", 0.0116, 0.7493, 0.852], ["H", "1a", 0.016, 0.6155, 0.4692], ["H", "1a", 0.06, 0.1557, 0.5597], ["H", "1a", 0.125, 0.6913, 0.1785], ["H", "1a", 0.1608, 0.23, 0.2709], ["H", "1a", 0.197, 0.4993, 0.0799], ["H", "1a", 0.1579, 0.9046, 0.2771], ["H", "1a", 0.1629, 0.964, 0.4815], ["H", "1a", 0.2469, 0.3483, 0.7133], ["H", "1a", 0.2793, 0.7296, 0.8005], ["H", "1a", 0.2955, 0.2295, 0.0437], ["H", "1a", 0.4001, 0.5314, 0.7249], ["H", "1a", 0.3388, 0.2433, 0.5285], ["H", "1a", 0.3815, 0.8218, 0.1141], ["H", "1a", 0.3781, 0.5198, 0.3583], ["H", "1a", 0.3988, 0.9573, 0.5113], ["H", "1a", 0.4331, 0.2463, 0.1877], ["H", "1a", 0.4478, 0.2639, 0.7661], ["H", "1a", 0.5182, 0.5573, 0.0631], ["H", "1a", 0.5313, 0.5845, 0.8148], ["H", "1a", 0.5635, 0.1283, 0.5296], ["H", "1a", 0.6255, 0.877, 0.346], ["H", "1a", 0.69, 0.82, 0.5557], ["H", "1a", 0.7199, 0.2903, 0.0552], ["H", "1a", 0.7349, 0.3195, 0.6275], ["H", "1a", 0.8203, 0.9977, 0.8017], ["H", "1a", 0.8318, 0.025, 0.5502], ["H", "1a", 0.8317, 0.288, 0.3542], ["H", "1a", 0.8728, 0.5632, 0.1827], ["H", "1a", 0.861, 0.5743, 0.8263], ["C", "1a", 0.0305, 0.3801, 0.5323], ["C", "1a", 0.0447, 0.4499, 0.7684], ["C", "1a", 0.0482, 0.5312, 0.4256], ["C", "1a", 0.0629, 0.6622, 0.8199], ["C", "1a", 0.073, 0.2722, 0.4757], ["C", "1a", 0.1093, 0.5739, 0.2628], ["C", "1a", 0.1323, 0.3151, 0.3132], ["C", "1a", 0.151, 0.4659, 0.2068], ["C", "1a", 0.1964, 0.4376, 0.7412], ["C", "1a", 0.2143, 0.6506, 0.7912], ["C", "1a", 0.2814, 0.5394, 0.7502], ["C", "1a", 0.2585, 0.8944, 0.2952], ["C", "1a", 0.263, 0.9309, 0.4075], ["C", "1a", 0.3847, 0.8479, 0.2033], ["C", "1a", 0.3953, 0.9262, 0.4251], ["C", "1a", 0.4221, 0.2543, 0.9845], ["C", "1a", 0.4555, 0.3139, 0.4517], ["C", "1a", 0.4779, 0.469, 0.3558], ["C", "1a", 0.4989, 0.2628, 0.065], ["C", "1a", 0.5073, 0.2744, 0.8273], ["C", "1a", 0.5152, 0.838, 0.2246], ["C", "1a", 0.5215, 0.8797, 0.3341], ["C", "1a", 0.5824, 0.2488, 0.4521], ["C", "1a", 0.5853, 0.661, 0.952], ["C", "1a", 0.5925, 0.6769, 0.8111], ["C", "1a", 0.6289, 0.5589, 0.2581], ["C", "1a", 0.6608, 0.2888, 0.99], ["C", "1a", 0.6677, 0.7764, 0.9487], ["C", "1a", 0.6692, 0.3038, 0.75], ["C", "1a", 0.6812, 0.8077, 0.6669], ["C", "1a", 0.7325, 0.3384, 0.3555], ["C", "1a", 0.7556, 0.9087, 0.8039], ["C", "1a", 0.7621, 0.9238, 0.6636], ["C", "1a", 0.7465, 0.3104, 0.8313], ["C", "1a", 0.7561, 0.493, 0.2581], ["C", "1a", 0.9781, 0.5635, 0.8063], ["P", "1a", 0.6703, 0.7588, 0.125], ["P", "1a", 0.9516, 0.317, 0.744], ["O", "1a", 0.8284, 0.8316, 0.0817], ["O", "1a", 0.9858, 0.1607, 0.8139], ["Br", "1a", 0.2686, 0.959, 0.8758], ["Br", "1a", 0.9359, 0.0799, 0.2139]], "relaxed_in": "r²SCAN+rVV10", "starting_structure": "a measured one from the Crystallography Open Database"}, "ground_state": {"method": "r²SCAN+rVV10", "program": "our DFT code", "energy_above_hull_meV_per_atom": 155, "magnetic_order": "ferromagnetic", "kind_of_order_is_decided_in_this_method": false}, "notes_on_the_results": {"notes": ["What a shell has below the lowest energy that is counted, as in the 2s bands of N, O and F, is left out, so its count can be short. That limit may run through a band here, so the marks and centres of H 1s may depend on it.", "The remaining notes are on the crystal's structure and ground state.", "Its volume ends 5% smaller than in the measured structure from which it began. The calculation leaves out thermal and zero-point expansion.", "The magnetic order is undecided, since the lowest states are too close to rank with confidence. The spins lie 9.8 Å or more apart and hardly couple, so they would be paramagnetic at all but the lowest temperatures."]}, "run_times": {"this_property": ["Our DFT code, r²SCAN+rVV10 single point with density of states (73 atoms, 3×3×3 k-mesh, 7×7×7 k-mesh for the density of states, spin-polarised): 18 min on 16 vCPUs (Intel Xeon)."]}}